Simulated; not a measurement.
{"formula": "AlN", "space_group": "P6_3mc", "property": "point defect", "of": {"defect": "Co on Al's site"}, "method": {"name": "HSE06 supercell at one k-point, with the atoms relaxed from where r²SCAN left them after a search in PBEsol, and corrected for its size, with r²SCAN's changes of energy in a larger supercell of 156 atoms", "program": "VASP 6.6.1, with our DFT code for the band gap and the permittivities, and pydefect 0.10.1 for the correction", "known_error": "Twelve levels of V to Ni in five semiconductors, none an oxide or halide, lay 0.2 eV too near the valence band on average and up to 0.75; those tests had no larger supercell and no relaxation in the hybrid."}, "notes": ["Charges from +2 to −4 were calculated, in a supercell of 64 atoms whose images lie 9.6 Å apart. There, at one mean-value k-point, away from Γ, VASP relaxed 34 defect structures with PBEsol, and then, with r²SCAN, the best at each charge that the defect held. A relaxation stops, often at its first step in the second functional, once it is predicted to gain under 4 meV more in the first or 8 meV in the second, and that gain is counted. One that runs out of steps may have up to 50 meV left. The size correction (after Kumagai and Oba) uses a static permittivity of 7.7 to 9.1 by axis.", "An electron that might trap itself beside it wasn't sought. Only the nearest neighbours are listed, so longer bonds may be left out.", "The remaining notes are on the crystal's structure and ground state.", "The gap in r²SCAN is typically 20 to 30% too narrow, by our tests."], "caution": "Some of these results are doubtful; see the notes after them.", "values": {"host_band_gap_eV": 5.6, "stable_charges": [1, 0, -1, -2], "transition_levels": [{"charges": "+1/0", "above_valence_band_eV": 0.56, "below_conduction_band_eV": 5.04}, {"charges": "0/-1", "above_valence_band_eV": 2.03, "below_conduction_band_eV": 3.57}, {"charges": "-1/-2", "above_valence_band_eV": 5.51, "below_conduction_band_eV": 0.09}], "capture_of_a_carrier": {"charge_before": 0, "captures": "electron", "zero_phonon_line_eV": 3.57, "relaxation_energy_eV": 0.65, "mean_phonon_energy_meV": 90, "huang_rhys_factor": 7.2, "classical_barrier_to_nonradiative_capture_eV": 3.27, "emission_peak_if_radiative_eV": 2.92, "emission_width_at_300_K_eV": 0.59}}, "structure": {"cell": {"a": 3.107, "c": 4.979}, "sites": [["Al", "2b", "1/3", "2/3", 0], ["N", "2b", "1/3", "2/3", 0.3816]], "relaxed_in": "r²SCAN", "starting_structure": "a measured one from the Crystallography Open Database"}, "ground_state": {"method": "r²SCAN", "program": "our DFT code", "energy_above_hull_meV_per_atom": 0, "magnetic_order": "none"}, "notes_on_the_results": {"notes": ["VASP then relaxed the perfect cell and seven of the defect's structures in HSE06, on the same lattice. The perfect cell's atoms hardly moved. The valence-band top is the perfect cell's highest level, moved by r²SCAN's step from its k-point to the true top, and the gap of 5.6 eV is HSE06's by our DFT code.", "With r²SCAN, VASP also relaxed the states that are stable or nearly so in a larger supercell, of 156 atoms whose images lie 12.3 Å apart, and corrected them likewise. That changed their energies by −0.01 eV at +2, −0.02 eV at +1, 0.00 eV at 0, −0.01 eV at −1 and −0.04 eV at −2. HSE06 wasn't run in that cell, and its energies at those charges are given the same changes.", "As the Fermi level rises through the gap, the defect's charge goes from +1 to 0, then −1, then −2. (+1/0) lies 0.56 eV above the valence-band top and 5.04 eV below the conduction-band bottom. (0/−1) lies 2.03 eV above the valence-band top and 3.57 eV below the conduction-band bottom. (−1/−2) lies 5.51 eV above the valence-band top and 0.09 eV below the conduction-band bottom.", "Counting from the valence-band top, the study from r²SCAN's energies, in the same gap, has (+2/+1) at 0.54 eV; (+1/0) at 1.20 eV; (0/−1) at 2.51 eV; (−1/−2) at 5.40 eV.", "At a charge of 0, with four unpaired electrons and 82% of the atoms' spin on one Co, it has 4 N at 1.93 to 1.96 Å, where Al had 4 N at 1.89 Å. At a charge of −1, with three unpaired electrons and 93% of the atoms' spin on one Co, it has 4 N at 2.02 Å, where Al had 4 N at 1.89 Å. At a charge of +1, with five unpaired electrons and 71% of the atoms' spin on one Co, it has 4 N at 1.89 Å, where Al had 4 N at 1.89 Å. At a charge of −2, with two unpaired electrons and 98% of the atoms' spin on one Co, it has 4 N at 2.03 to 2.13 Å, where Al had 4 N at 1.89 Å.", "The defect's own relaxation in HSE06 gained 0.02 eV at +2, 0.01 eV at +1, 0.03 eV at 0, 0.00 eV at −1, 0.01 eV at −2, 0.02 eV at −3 and 0.02 eV at −4.", "At a charge of 0 the defect can capture an electron from the conduction-band bottom, which frees 3.57 eV. The atoms then move, by 0.7 amu^½ Å in mass-weighted distance, and give 0.65 eV to phonons, so the emission peaks at 2.92 eV. Of that relaxation, 0.26 eV is the correction for the cell's size, mostly for the ions' polarisation beyond it. The motion and its forces are only those within the cell. By the forces that set off that motion, the phonons' mean energy is 90 meV, and so the Huang–Rhys factor is 7.2. That makes the band 0.57 eV wide at half its height in the cold, and 0.59 eV at 300 K. The two states' parabolas cross 3.3 eV up, which is the classical barrier to capture without light. Any error in HSE06's gap passes into these energies. Stiff modes rule the phonons' mean energy, so the Huang–Rhys factor is a lower bound. This isn't the light of a transition within Co's own d or f shells, which wasn't calculated. In our one test, HSE06 put the emission of C in GaN 0.6 eV too low.", "Where Co has a partly filled d or f shell, its levels are less sure, since its starting structures and spins are r²SCAN's, and a hybrid too can misplace such a shell. That near the conduction-band bottom, and at so high a charge, (−1/−2) may not lie in the gap at all, given the error of the correction for the cell's size.", "HSE06 often makes so wide a gap too narrow, by a few tenths of an eV or, in the widest, by over 2 eV, so levels may lie further from one edge or both than is given, and one just inside the true gap may be missed.", "The remaining notes are on the crystal's structure and ground state.", "Only estimates put some other structures of this formula higher, so one may still be lower. They rest partly on a stored DFT result in our DFT code's r²SCAN, and partly on structures that a learned potential relaxed, and DFT didn't."]}, "run_times": {"this_property": ["Our DFT code, r²SCAN single point (4 atoms, 320 k-points): 4 s on 4 vCPUs (AMD EPYC).", "Our DFT code, HSE06 single point (4 atoms, 144 k-points): 3 s on 16 vCPUs (AMD EPYC).", "Our DFT code, r²SCAN single point with band energies (4 atoms, 600 k-points, bands at 4 k-points): 4 s on 4 vCPUs (AMD EPYC).", "Our DFT code, r²SCAN DFPT Γ-point phonons, permittivity and Born charges with their ground state (4 atoms, 320 k-points, 320-point k-mesh for the density and further k-points of its own for the field's response): 8 s on 4 vCPUs (Intel Xeon).", "pydefect, finite-size charge corrections, 52 runs: 2 to 3 s each on 4 vCPUs, summing to 1.8 min.", "Its runs, timed or not, include those on the perfect crystal, and the semilocal search for the defect's structures."]}}